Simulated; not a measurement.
{"formula": "YFe2As2", "space_group": "I4/mmm", "property": "magnetocrystalline anisotropy and orbital moments", "method": {"name": "r²SCAN with spin–orbit coupling, in the projected form, by second variation, summed by tetrahedra, without the spins' canting", "program": "dft", "known_error": "On 20 ferromagnetic metals in our tests, given their measured structures and orders, it had the measured easy direction for 16 and the anisotropy constant within a factor of two for 10, but another order can reverse its sign. r²SCAN has no unique form for spins that can tilt. On 60 random magnets with small cells, in the DFT code but with smearing, older PAW data and coarser k-meshes, the spin–orbit part in its multicollinear form, which we trust less, differed from the projected form's by a median of 21%, and had the other sign for 6."}, "notes": ["These values belong to the calculated collinear order, which may well not be the real one, and another order would have others.", "The anisotropy is for 0 K, and includes the dipolar energy. We haven't tested the orbital moments against measurements.", "The remaining notes are on the crystal's structure and ground state.", "r²SCAN puts the magnetic metals Cr, Fe and Co too low in energy beside many of their compounds, so one that has been made can seem unstable, most of all where that element is among its competing phases.", "In square sheets of Fe in tetrahedra, r²SCAN gives moments that are too large, and often a gap. Real crystals with such sheets are mostly metals, with smaller moments or, as in FeSe and LiFeAs, no magnetic order.", "r²SCAN can give a metal moments that are too large, or that the real one lacks, and can choose the wrong order."], "caution": "The crystal's structure or ground state is in some doubt; see the notes after the results.", "structure": {"cell": {"a": 3.767, "c": 12.371}, "sites": [["Y", "2a", 0, 0, 0], ["Fe", "4d", 0, 0.5, 0.25], ["As", "4e", 0, 0, 0.3775]], "relaxed_in": "r²SCAN", "starting_structure": "a calculated one from the Alexandria database"}, "values": {"anisotropy_constant_MJ_per_m3": 0.57, "anisotropy_energy_meV_per_magnetic_atom": 0.16, "easy_axis": "[110]", "hard_axis": "c", "direction_is_clear_of_the_k_point_error": true, "orbital_moments_μB": {"spins along [110]": {"Fe": 0.075}, "spins along [1 −1 0]": {"Fe": 0.071}}}, "ground_state": {"method": "r²SCAN", "program": "dft", "energy_above_hull_meV_per_atom": 154, "magnetic_order": "antiferromagnetic"}, "notes_on_the_results": {"notes": ["In the calculated order, spins are opposed in 1/4 of the Fe–Fe pairs at 2.66 Å and in half at 3.77 Å. The real crystal's pattern can be another.", "Spin–orbit coupling is added to the collinear state by second variation. In r²SCAN the spin moments within atomic spheres are Fe ±2.88 μB.", "The easiest direction is [110]. Spins along [1 −1 0] cost 0.157 meV per magnetic atom more, and along c, the hardest, 0.191. The barrier between the first two is K = 0.57 MJ/m³, to within about 0.03 from the k-points and how they are summed. The order has less symmetry than the crystal, and this is for the domain whose spins are reversed by the shortest step along [1 −1 0] and kept by that along [110].", "In meV per magnetic atom, the energy along [1 −1 0] less that along [110] is made of +0.064 from spin–orbit coupling in second variation with smearing, +0.016 from removing the smearing and +0.077 from the dipolar fields between the atoms (without a sample's shape). Half the change in each element's spin–orbit energy is Y +0.007, Fe −0.005, As +0.060. That splits what two elements cause together equally between them, and would add up to the first part if second order were exact.", "Orbital moments are means over a site's atoms, projected on orthogonalised (Löwdin) atomic orbitals, in second variation, and positive where parallel to the atom's spin.", "The dipolar part is summed over the spin density of the run without spin–orbit coupling. It leaves out each atom's field on itself, taking an atom to be all the points that lie nearest to it. With touching spheres as the atoms, it would be +0.075 meV per magnetic atom, in place of +0.077.", "In its projected form, r²SCAN sees the spin density only along the direction that is being tested, so a tilt of the spins away from that direction has no exchange field. Symmetry lets the spins cant when they lie along some of these directions. The projected form leaves out the energy of that canting, which can exceed the whole anisotropy, and reverse its sign.", "The finest k-mesh has 1,080 points. The directions' energies are summed on it by tetrahedra, which have no smearing but converge more slowly with the k-mesh. The density, the spin and orbital moments and the elements' shares have a Gaussian smearing of 0.1 eV. The PAW data and the cutoff, of 561 eV, are the defaults of the DFT code.", "The remaining notes are on the crystal's structure and ground state.", "The crystal's relaxation moved far from the starting structure.", "In its magnetic order, a distortion strains the crystal by up to 0.6% and shifts atoms by up to 0.09 Å, which is averaged out in the structure that is given."]}, "run_times": {"this_property": ["r²SCAN single point (20 atoms, 135 k-points, spin-polarised): 41 s on 8 vCPUs (Intel Xeon).", "NumPy and SciPy, dipolar sum over the spin density: 12 s on 8 vCPUs (Intel Xeon).", "r²SCAN single point with force-theorem magnetic anisotropy, continued from the converged state (20 atoms, 135 k-points, 1,080-point k-mesh for the non-self-consistent bands, spin-polarised): 11 min on 8 vCPUs (Intel Xeon).", "Together these used 93 vCPU-minutes."]}}